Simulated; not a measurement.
{"formula": "Mg2Cr3O8", "space_group": "P6_3mc", "property": "band gap and magnetic moments under pressure", "method": {"name": "r²SCAN+U (U = 1 eV on Cr), from cells of slightly less and more volume with the shape and atoms relaxed, at 0 K", "program": "dft", "known_error": "In our tests of r²SCAN on nine mostly stiff crystals without moments, the gap's dE/d ln V was on average 1.0 eV from the measured one and its dE/dP 7 meV per GPa, though a soft crystal's error per GPa can be many times that, and those tests say nothing of a magnet's slopes."}, "notes": ["The remaining notes are on the crystal's structure and ground state.", "r²SCAN+U can choose the wrong magnetic order, or give one to a crystal that really has none."], "caution": "Some of these results are doubtful; see the notes after them.", "values": {"gap_slope_with_pressure_meV_per_GPa": 2.7, "gap_slope_with_log_volume_eV": -0.4, "least_direct_gap_slope_with_log_volume_eV": -0.55, "log_moment_slope_with_log_volume": 0.51, "hydrostatic_bulk_modulus_GPa": 149}, "structure": {"cell": {"a": 5.783, "c": 9.323}, "sites": [["Mg", "2b", "1/3", "2/3", 0], ["Mg", "2b", "1/3", "2/3", 0.402], ["Cr", "6c", 0.163, 0.837, 0.6787], ["O", "2a", 0, 0, 0.069], ["O", "2b", "1/3", "2/3", 0.7903], ["O", "6c", 0.1631, 0.8369, 0.273], ["O", "6c", 0.4805, 0.5195, 0.5595]], "relaxed_in": "r²SCAN+U (U = 1 eV on Cr)", "starting_structure": "a calculated one from the Materials Project"}, "ground_state": {"method": "r²SCAN+U", "program": "dft", "energy_above_hull_meV_per_atom": 72, "band_gap_eV": 0.58, "magnetic_order": "ferromagnetic"}, "notes_on_the_results": {"notes": ["With 2% less and more volume (steps of 0.02 in ln V), and the shape and atoms relaxed, in the same magnetic order, the pressure changes by +3.11 and −2.86 GPa, which is a bulk modulus of 149 GPa. Each 1% of volume changes a by 0.22% and c by 0.56%.", "The r²SCAN+U gap changes by +8 meV when squeezed and by −8 meV when stretched, so dE/d ln V is −0.40 eV and dE/dP is 2.7 meV per GPa.", "The least direct gap changes by +10 meV when squeezed and by −12 meV when stretched, so its dE/d ln V is −0.55 eV and its dE/dP is 3.7 meV per GPa.", "The integral of the spin density's size, which is 0.58 μB per atom, changes by −1.00% when squeezed and by +1.05% when stretched, so d ln m/d ln V is 0.51. The net moment doesn't change.", "A slope of under 1 eV in the volume is within the method's error, so even its sign is unsure.", "The remaining notes are on the crystal's structure and ground state.", "In our tests on oxides of tetravalent or pentavalent Cr, so narrow a gap in r²SCAN with a U was typically a quarter of HSE06's. So it may be several times too narrow, though the only one that we could set against measurement was too wide."]}, "run_times": {"this_property": ["r²SCAN+U relaxation in a fixed cell, 5 runs (26 atoms, 196 k-points, spin-polarised): from 30 s (2 steps) to 62 s (5 steps) on 16 vCPUs (AMD EPYC), summing to 3.7 min.", "r²SCAN+U single point with band energies, 3 runs (26 atoms, 196 k-points, spin-polarised): from 26 s to 42 s (both of those: bands at 35 k-points) on 16 vCPUs (AMD EPYC), summing to 1.7 min.", "Together these used 87 vCPU-minutes."]}}